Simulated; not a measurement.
{"formula": "TaRu7", "space_group": "P-6m2", "property": "core-level shift in X-ray photoemission", "of": {"line": "Ru 3d", "reference": "ruthenium, in space group 194"}, "method": {"name": "r²SCAN without spin–orbit coupling, with a core electron lifted to the Fermi level on one atom in a supercell of 48 atoms, and the valence electrons relaxed (ΔSCF). Our own script subtracts the reference crystal's result", "program": "VASP 6.6.1", "known_error": "In our tests on 43 lines of metals it missed the measured shifts by 0.3 eV on average, and Pd's and Pt's in intermetallics were about 0.6 too high."}, "notes": ["The sites of Ru are numbered as the structure lists them, and a value without a site is the mean over its atoms.", "A positive shift is a higher binding energy than the reference's. The initial-state part is from the level's depth in the ground state, and the screening part is positive where the hole is screened less well than in the reference. Satellites, vibrations and surfaces are left out.", "The level's depth is from the crystal's own cell, and the screening part from two runs of the supercell with the same settings, with the hole and without. There the hole's atom is a species of its own, and the others may have softer PAW files.", "The reference was calculated at its measured structure."], "values": {"binding_energy_from_the_fermi_level_eV": 279.65, "binding_energy_shift_eV": -0.35, "initial_state_part_eV": -0.37, "screening_part_eV": 0.02, "binding_energy_from_the_fermi_level_by_site_eV": {"Ru1": 279.88, "Ru2": 279.62, "Ru3": 279.59}, "binding_energy_shift_by_site_eV": {"Ru1": -0.12, "Ru2": -0.38, "Ru3": -0.41}, "initial_state_part_by_site_eV": {"Ru1": -0.12, "Ru2": -0.38, "Ru3": -0.45}, "screening_part_by_site_eV": {"Ru1": 0.0, "Ru2": 0.0, "Ru3": 0.04}, "counted_from": "the Fermi level", "reference_counted_from": "the Fermi level"}, "structure": {"cell": {"a": 5.467, "c": 4.331}, "sites": [["Ta", "1a", 0, 0, 0], ["Ru", "1d", "1/3", "2/3", 0.5], ["Ru", "3j", 0.4965, 0.5035, 0], ["Ru", "3k", 0.8284, 0.1716, 0.5]], "relaxed_in": "r²SCAN", "starting_structure": "an ordered model of a disordered alloy, made by putting other elements into a structure from the Materials Project or the Crystallography Open Database and relaxing it with the learned potential PET-OMat"}, "ground_state": {"method": "r²SCAN", "program": "our DFT code", "energy_above_hull_meV_per_atom": 39, "magnetic_order": "none"}, "run_times": {"this_property": ["VASP, r²SCAN ground state with its core levels, 2 runs: 35 s (2 atoms, 9,216 k-points) and 1.9 min (8 atoms, 972 k-points) on 16 vCPUs (AMD EPYC).", "VASP, r²SCAN ΔSCF core-level binding energy from a ground state and a core-hole run, 4 runs (4×4×4 k-mesh): from 7.2 min (36 atoms) to 20 min (48 atoms) on 16 vCPUs, summing to 58 min.", "Together these used 16 vCPU-hours.", "Its runs, timed or not, include those on its reference."]}}